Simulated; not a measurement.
{"formula": "CsBe2TiF8", "space_group": "P-1", "property": "relaxed structure and formation energy", "method": {"name": "r²SCAN+U (U = 1.4 eV on Ti)", "program": "dft", "known_error": "On oxides and halides with a U in our tests, it missed measured formation enthalpies by 0.03 eV per atom and volumes by 1% on average. Its competing phases and elements may have used any of our builds. Put on one zero, their energies agreed within 0.13 meV per atom in nine of ten, but about one magnetic run in fifty ended in another state."}, "notes": ["A learned potential took the relaxation's first steps, and DFT finished it. No distortion of lower symmetry was looked for, except any that an order of spins or orbitals brings, so the crystal may be unstable against one.", "The hull is built from a list of measured and predicted phases of these elements, in the same method. Most of those were relaxed by a learned potential and then loosely by DFT, which in a few left the potential's cell as it was.", "The energies of the metals with a U, and of O₂, F₂ and Cl₂, each have a shift that is fitted to measured formation enthalpies.", "In our tests on fluorides of Cr and Co, the method favoured the metal's higher valence by about 0.2 eV per metal atom, which bears on the energy above the hull.", "A label such as F1 counts that element's sites, in the structure's order.", "The formation energy is relative to bcc Cs, hcp Be, Ti's fitted energy and F₂'s fitted energy.", "Our list of phases has no other structure of this formula, so none was compared.", "In our tests on five chlorides and bromides, the gap in r²SCAN with a U was up to 1.5 eV too narrow. We have tested no fluoride, whose gap may be several eV too narrow.", "r²SCAN+U can choose the wrong magnetic order, or give one to a crystal that really has none.", "A U can give moments to a compound with one d electron that really has none, as it does the metal SrVO₃, and VO₂, whose ions really pair.", "With a U, an order of the d orbitals can distort a crystal far more than it really does."], "caution": "Some of these results are doubtful; see the notes after them.", "structure": {"cell": {"a": 4.896, "b": 4.942, "c": 9.049, "alpha": 74.5, "beta": 89.98, "gamma": 60.84}, "sites": [["Cs", "1a", 0, 0, 0], ["Be", "2i", 0.2313, 0.5301, 0.7035], ["Ti", "1f", 0.5, 0, 0.5], ["F", "2i", 0.1079, 0.1589, 0.3595], ["F", "2i", 0.2492, 0.2627, 0.636], ["F", "2i", 0.2946, 0.4177, 0.8757], ["F", "2i", 0.4784, 0.6277, 0.6328]], "relaxed_in": "r²SCAN+U (U = 1.4 eV on Ti)", "before_relaxation": {"source": "a calculated one from the Alexandria database", "space_group": "R-3", "cell": {"a": 5.061, "c": 25.787}, "sites": [["Cs", "3a", 0, 0, 0], ["Be", "6c", 0, 0, 0.2348], ["Ti", "3b", 0, 0, 0.5], ["F", "6c", 0, 0, 0.2928], ["F", "18f", 0.0153, 0.4089, 0.8789]]}}, "values": {"formation_energy_eV_per_atom": -3.525, "energy_above_hull_meV_per_atom": 11, "band_gap_eV": 2.11, "gap_is_direct": true, "least_direct_gap_eV": 2.11, "density_g_per_cm3": 3.2, "volume_Å3_per_atom": 15.17, "magnetic_order": "ferromagnetic", "kind_of_order_is_decided_in_this_method": false, "net_moment_μB_per_formula_unit": 1.0, "dimensions_of_bonding": 3, "is_polar": false, "nearest_neighbours_Å": {"Be–F": 1.48, "Ti–F": 1.96, "Cs–F": 3.04}, "neighbours": {"Cs": "12 F (6 at 3.04 to 3.05 and 6 at 3.64 to 3.74 Å) [6 more F at 4.33 to 4.37 Å]", "Be": "4 F (1 at 1.48, 1 at 1.56 and 2 at 1.58 Å) [BeF₄ tetrahedron]", "Ti": "6 F (2 at 1.96, 2 at 1.98 and 2 at 2.00 Å) [TiF₆ octahedron, angles 87 to 93°]", "F1, F2 and F4": "1 Be at 1.56 to 1.58 Å, 1 Ti at 1.96 to 2.00 Å and 1 Cs at 3.64 to 3.74 Å", "F3": "1 Be at 1.48 Å and 3 Cs (2 at 3.04 and 1 at 3.05 Å)"}, "shortest_distances_of_other_pairs_Å": {"Be–Ti": 3.35, "Cs–Be": 3.8}, "lowest_mixture_of_other_formulas": [{"formula": "BeF2", "space_group": "P3_121", "share_of_atoms": 0.5, "formation_energy_eV_per_atom": -3.517, "structure_is_from": "the Materials Project"}, {"formula": "CsTiF4", "space_group": "P4/nmm", "share_of_atoms": 0.5, "formation_energy_eV_per_atom": -3.555, "structure_is_from": "the Materials Project"}], "energy_above_that_mixture_meV_per_atom": 11}, "notes_on_the_results": {"notes": ["The lowest orders that were compared lie within 1 meV per magnetic atom of each other, so in this method the crystal would order only below about 10 K, if at all, unless other pairs of spins couple more strongly.", "The crystal's relaxation began in space group R-3 with 12 atoms in the primitive cell, and didn't keep that symmetry.", "Through its 4 F, Be shares corners with 3 Ti. Through its 6 F, Ti shares corners with 6 Be. That count leaves out Cs.", "The magnetic order is undecided, since the lowest states are too close to rank with confidence.", "Occupations of the d shells' natural orbitals, out of 1 for each spin, with U = 1.4 eV on Ti: Ti, majority 0.99, 0.18, 0.16, 0.09, 0.08 and minority 0.17, 0.16, 0.08 × 2, 0.06.", "The electrons with a U may settle in several states, and this is the lowest that a search found in this cell. The orbitals with a U have less symmetry than the starting structure, and the atoms were free to follow.", "The band gap is direct, at the zone-boundary point k = (0.5, 0.5, 0). Both edges of the gap belong to the majority spin. The conduction bands are as low at the zone-boundary point k = (0.5, 0.5, 0.5), to within 0.01 eV. Here k is in the reciprocal axes of the conventional cell."]}, "run_times": {"relaxation_and_ground_state": ["The learned potential PET-MAD, first guess at the structure, which DFT may not use (12 atoms): 12 s on 4 vCPUs (AMD EPYC).", "r²SCAN+U single point (12 atoms, 50 k-points, spin-polarised): 24 s on 4 vCPUs (Intel Xeon).", "r²SCAN+U search for the lowest filling of the orbitals, 3 runs (12 atoms, spin-polarised, light settings): from 18 s (18 k-points) to 3.2 min (16 k-points) on 4 vCPUs (Intel Xeon), summing to 6.0 min.", "r²SCAN+U single point, 18 runs: from 11 s (12 atoms, 32 k-points, spin-polarised, light settings) to 40 s (12 atoms, 50 k-points, spin-polarised) on 4 vCPUs (Intel Xeon), summing to 7.3 min.", "r²SCAN+U relaxation, 5 runs (spin-polarised): from 17 s (12 atoms, 50 k-points, 7 steps) to 97 s (12 atoms, 60 k-points, 11 steps) on 16 vCPUs (Intel Xeon), summing to 4.0 min.", "r²SCAN+U single point with band energies, 2 runs (12 atoms, 224 k-points, spin-polarised): 24 s (bands at 215 k-points) and 24 s (bands at 59 k-points) on 16 vCPUs (Intel Xeon).", "Together these used 2.2 vCPU-hours."]}}